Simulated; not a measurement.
{"formula": "Sr2Ag4In5", "space_group": "Immm", "property": "optical response and colour of a metal", "method": {"name": "r²SCAN", "program": "dft", "known_error": "In our tests on 21 metals, its reflectance near 633 nm missed the measured one by 4 percentage points in the median, but by 19 to 28 in copper, TiN and AuAl₂, and in an earlier test by 38 in VN."}, "notes": ["The spectrum is that of independent particles, without local fields or spin–orbit coupling. The free electrons' damping isn't calculated, but taken as 0.1 eV. The transitions between bands are smeared by 0.1 eV, and their lifetimes, which would smooth peaks and dips, are left out.", "A reflectance is a flat surface's at normal incidence, and the colour is that of its mirror reflection in daylight. They and ε are means over polarisations. The film is free-standing and has that mean ε, and the sunlight is AM1.5G. The sphere is far smaller than the wavelength, and a value for a range is a mean over photon energy.", "r²SCAN puts the filled d bands of Ag too high, so any transitions from them begin too low, in a true metal by some tenths of an eV.", "The lowest plasmon is taken as the first energy at which ε₁ rises through zero with an ε₂ under 2, or under 5 if that zero is sharp. The strongest peak of energy loss can lie far higher. Over 8 eV ε₁ often grazes zero, so the plasmon can be many eV wide, and another zero could have counted. Its energy hasn't been tested against measurement."], "values": {"unscreened_plasma_energy_of_free_electrons_eV": 4.81, "least_unscreened_plasma_energy_over_polarisations_eV": 4.45, "polarisation_of_plasmon_and_onset": "along a", "lowest_plasmon_eV": 10.59, "interband_onset_eV": null, "reflectance_percent": {"450 nm": 67, "550 nm": 70, "633 nm": 69, "650 nm": 70}, "permittivity_at_633_nm": {"ε1": -12, "ε2": 20}, "interband_ε2": {"0.5 eV": 89, "0.75 eV": 51, "1 eV": 39, "1.25 eV": 31, "1.5 eV": 26, "2 eV": 19, "3 eV": 8.2, "5 eV": 3.5}, "plasmonic_quality_−ε1/ε2_at_633_nm": 0.61, "colour_CIELAB": {"L*": 87, "a*": -1, "b*": 2, "C*": 2}, "sunlight_absorbed_by_an_opaque_piece_percent": 29, "daylight_through_a_10_nm_film_percent": 23, "width_of_hyperbolic_range_eV": 0.0, "absorption_of_a_small_sphere_in_water_um2_per_um3": {"400 to 700 nm": 17, "700 to 1350 nm": 4.1}, "mean_interband_ε2_from_800_to_2500_nm": 43}, "structure": {"cell": {"a": 6.068, "b": 9.236, "c": 9.578}, "sites": [["Sr", "4i", 0, 0, 0.2144], ["Ag", "8l", 0, 0.3392, 0.2536], ["In", "2b", 0, 0.5, 0.5], ["In", "8n", 0.2499, 0.3147, 0]], "relaxed_in": "r²SCAN", "starting_structure": "a calculated one from the Alexandria database"}, "ground_state": {"method": "r²SCAN", "program": "dft", "energy_above_hull_meV_per_atom": 70, "magnetic_order": "none"}, "notes_on_the_results": {"notes": ["The free electrons' plasma energy is 4.81 eV (5.1 along a, 4.8 along b and 4.5 along c). The plasmon is given for light polarised along a, where the crystal conducts best. With the transitions between bands, the lowest plasmon lies at 10.59 eV, where that polarisation's ε₁ rises through zero and ε₂, with the free electrons' part, is 0.72.", "For light polarised along a, the ε₂ of the transitions between bands is already over 1 at 0.3 eV, the lowest energy that is looked at, so no onset is given. A clear window, in which it stays under 1 just above the plasmon, is looked for only where the plasmon lies under 5 eV.", "At 633 nm, by axis, ε is −18 + 16i along a, −14 + 15i along b and −4.9 + 28i along c. Depending on the polarisation, it reflects 75% along a, 71% along b and 62% along c, a contrast of 13 points.", "The absorption of a small sphere of it in water has no strong, clear peak between 0.5 and 5 eV, but rises to 143 μm² per μm³ by 5 eV. The sphere's plasmon needs ε₁ near −3.5 and a small ε₂.", "From 1.55 eV to 1.78 eV, ε₁ is negative for one polarisation and positive for another. But to count as hyperbolic it has to be larger in size than ε₂ in both, and no such range is 0.05 eV wide. Within that stretch it comes nearest at 1.64 eV, where ε is −25 + 27i along a, −18 + 20i along b and 1.9 + 24i along c."]}, "run_times": {"this_property": ["r²SCAN single point with independent-particle optics (11 atoms, 256 k-points, 128-point k-mesh for the optics, 167 bands, k·p interpolation between the k-points): 2.0 min on 4 vCPUs (AMD EPYC)."]}}